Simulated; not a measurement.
{"formula": "AgAsSe2", "space_group": "R-3m", "property": "lattice thermal conductivity", "of": {"temperature_K": 300}, "method": {"name": "harmonic phonons by finite displacements in r²SCAN", "program": "Our DFT code for the forces and phonopy 4.13 for the interpolation, with our own scripts for the force constants and sums", "known_error": "In our tests of r²SCAN, 11 of 136 crystals with a measured structure had an imaginary mode, and in 7 crystals whose lowest mode was at 20i to 73i cm⁻¹, VASP's lay within 9 cm⁻¹ of it."}, "notes": ["Wavevectors q are in the reciprocal axes of the conventional cell.", "The remaining notes are on the crystal's structure and ground state.", "A real form can lie above another if it is made at high pressure or temperature. DFT can also misrank two forms, as r²SCAN puts rutile above anatase, and hcp Co above bcc.", "r²SCAN puts Cu's and Ag's filled d levels too high, so such a compound's gap is typically 0.6 to 1.1 eV too narrow, and can close."], "caution": "Some of these results are doubtful; see the notes after them.", "structure": {"cell": {"a": 3.893, "c": 19.609}, "sites": [["Ag", "3a", 0, 0, 0], ["As", "3b", 0, 0, 0.5], ["Se", "6c", 0, 0, 0.2455]], "relaxed_in": "r²SCAN", "starting_structure": "a measured one from the Crystallography Open Database"}, "values": {"conductivity_W_per_m_K": null}, "ground_state": {"method": "r²SCAN", "program": "our DFT code", "energy_above_hull_meV_per_atom": 69, "magnetic_order": "none"}, "notes_on_the_results": {"notes": ["No conductivity was calculated, since the Boltzmann equation needs every phonon to be real.", "With so small a gap the electrons are smeared by 0.15 eV, as a metal's are, which can put some of them across it.", "There are imaginary modes at 3 of the 4 wavevectors that were calculated. The lowest calculated mode is 94i cm⁻¹ at q = (0, 0, 3/2). It has 72% of its kinetic energy on Se and 28% on As, and moves the atoms mostly perpendicular to c. So the crystal would distort at 0 K, unless zero-point motion prevents it. Heat can make such a structure stable, which harmonic phonons can't show.", "The remaining notes are on the crystal's structure and ground state.", "The crystal lies 69 meV per atom above another structure of this formula, one built by analogy with a form of AgAsS₂, in space group R-3."]}, "run_times": {"this_property": ["Our DFT code, r²SCAN single point, 19 runs: from 23 s (4 atoms, 1,944 k-points) to 53 s (8 atoms, 972 k-points) on 16 vCPUs (AMD EPYC), summing to 13 min.", "phonopy, phonon spectrum and thermal properties from given force constants (4 atoms): 2 s on 4 vCPUs (AMD EPYC).", "phonopy, phonon density of states from given force constants (4 atoms): 2 s on 4 vCPUs (AMD EPYC).", "Together these used 3.4 vCPU-hours."]}}